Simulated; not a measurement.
{"formula": "CoAuS2", "space_group": "P6_3/mmc", "property": "Seebeck coefficient against doping and temperature", "of": {"carriers": "electrons"}, "method": {"name": "Boltzmann equation at a constant relaxation time, on HSE06's bands with spin–orbit coupling, as our own script fitted them to its levels and r²SCAN's", "program": "The DFT code and BoltzTraP2 26.3.1", "known_error": "In our tests on 16 doped crystals with gaps under 1 eV in r²SCAN, it missed 66 measured coefficients by 20 μV/K in the median, and nine in ten by under 70. Our checks add no k-points between the lines that a note describes, so a value can occasionally be off by several times what they show, above all where many bands cross near an edge, as in a supercell."}, "notes": ["Each mass is that of one parabolic band with as many electrons and the same conductivity or Seebeck coefficient. Those are of the electrons alone, and count the undoped crystal's own among them.", "The values without an axis are for grains of all orientations side by side.", "While one sign of carrier conducts, the coefficient depends on how the relaxation time changes with energy, and not on its length. The second set of values has scattering in proportion to the density of states, which in doped crystals missed measurements by more, nearly always falling short, and sometimes had the wrong sign.", "Doping only moves the Fermi level in the static crystal's bands, which is crude at 10²¹ per cm³. Phonon drag and polarons are left out, and whether the crystal can be so doped or so heated isn't calculated.", "The remaining notes are on the crystal's structure and ground state.", "With spin–orbit coupling a gap in r²SCAN is usually too narrow, so it needn't be nearer the real one than the gap without."], "caution": "Some of these results are doubtful; see the notes after them.", "structure": {"cell": {"a": 3.356, "c": 13.816}, "sites": [["Co", "2a", 0, 0, 0], ["Au", "2c", "1/3", "2/3", 0.25], ["S", "4f", "1/3", "2/3", 0.0825]], "relaxed_in": "r²SCAN", "starting_structure": "a calculated one from the Alexandria database"}, "values": {"net_doping_per_cm3": [1e+18, 1e+19, 1e+20, 1e+21], "seebeck_coefficient_microvolt_per_K": {"300 K": [-617, -420, -234, -91], "600 K": [-723, -524, -329, -149], "900 K": [-748, -572, -375, -184]}, "seebeck_coefficient_with_scattering_by_density_of_states_microvolt_per_K": {"300 K": [-539, -342, -157, -57], "600 K": [-652, -454, -262, -110], "900 K": [-569, -518, -324, -149]}, "seebeck_coefficient_by_axis_microvolt_per_K": {"a": {"300 K": [-618, -421, -234, -89], "600 K": [-720, -522, -326, -144], "900 K": [-740, -566, -369, -176]}, "c": {"300 K": [-615, -418, -233, -94], "600 K": [-726, -528, -332, -154], "900 K": [-757, -579, -382, -192]}}, "conductivity_over_relaxation_time_1e18_per_ohm_m_s": {"300 K": [0.048, 0.48, 4.8, 44], "600 K": [0.044, 0.44, 4.4, 41], "900 K": [0.042, 0.41, 4.1, 39]}, "conductivity_over_relaxation_time_by_axis_1e18_per_ohm_m_s": {"a": {"300 K": [0.038, 0.38, 3.8, 35], "600 K": [0.035, 0.35, 3.5, 32], "900 K": [0.032, 0.32, 3.1, 29]}, "c": {"300 K": [0.068, 0.68, 6.7, 62], "600 K": [0.063, 0.63, 6.2, 59], "900 K": [0.061, 0.59, 5.9, 57]}}, "undoped_seebeck_coefficient_microvolt_per_K": {"600 K": -149, "900 K": -117}, "undoped_seebeck_coefficient_with_scattering_by_density_of_states_microvolt_per_K": {"600 K": 781, "900 K": 517}, "undoped_seebeck_coefficient_by_axis_microvolt_per_K": {"a": {"600 K": -122, "900 K": -78}, "c": {"600 K": null, "900 K": null}}, "undoped_conductivity_over_relaxation_time_1e18_per_ohm_m_s": {"600 K": 0.00011, "900 K": 0.0093}, "undoped_conductivity_over_relaxation_time_by_axis_1e18_per_ohm_m_s": {"a": {"600 K": 9e-05, "900 K": 0.0075}, "c": {"600 K": 0.00015, "900 K": 0.013}}, "undoped_carriers_of_each_sign_per_cm3": {"600 K": 1300000000000000.0, "900 K": 1.2e+17}, "fermi_level_above_the_conduction_band_bottom_eV": {"300 K": [-0.11, -0.05, 0.01, 0.12], "600 K": [-0.3, -0.18, -0.05, 0.1], "900 K": [-0.5, -0.32, -0.14, 0.07]}, "conductivity_mass_in_electron_masses": {"300 K": [0.58, 0.58, 0.59, 0.64], "600 K": [0.64, 0.64, 0.64, 0.68], "900 K": [0.69, 0.69, 0.69, 0.73]}, "seebeck_mass_in_electron_masses": {"300 K": [2.6, 2.6, 2.7, 3.2], "600 K": [3.0, 3.0, 3.0, 3.0], "900 K": [2.9, 2.9, 2.9, 2.8]}, "highest_power_factor_over_relaxation_time_1e10_W_per_m_K2_s": {"300 K": 38, "600 K": 91, "900 K": 130}, "doping_at_that_power_factor_per_cm3": {"300 K": 6e+20, "600 K": 9e+20, "900 K": 1e+21}, "seebeck_coefficient_at_that_power_factor_microvolt_per_K": {"300 K": -116, "600 K": -154, "900 K": -184}, "gap_of_these_bands_eV": 1.17}, "ground_state": {"method": "r²SCAN", "program": "dft", "energy_above_hull_meV_per_atom": 0, "magnetic_order": "none"}, "notes_on_the_results": {"notes": ["The bands are r²SCAN's, corrected by a fit to HSE06's own levels at 40 k-points. Near the edges the fit misses a point that is left out of it by about 8 meV, on average.", "The bands have a gap of 1.17 eV, against a gap of 0.45 eV in r²SCAN with spin–orbit coupling.", "The sums count the calculated bands' states within 1.2 eV of the band edges, with BoltzTraP2's limit on the Fermi function's argument (fd._FD_XMAX) set to 60. For the second set, our script finds the mean squared velocity at each energy in bins of 0.005 meV, on up to eight randomly shifted k-meshes.", "BoltzTraP2 interpolated the bands from 364 k-points that symmetry leaves distinct, and misses further points near the edges by about 2 meV. The crystal's lattice planes lie up to 13.8 Å apart, so each k-point near a band edge was put on a line of 12 across the zone, at right angles to those planes. As a check, the sums were repeated with lines of half as many, and with a Fourier series that is smoother from one line to the next, each time with other random shifts. That changes the given tables of Seebeck coefficients and conductivities by 5% or less, with a coefficient's size taken as at least 86 μV/K and at most 500. Any that it changes by over 5%, or doesn't give, is null, as is an axis's coefficient wherever its conductivity is. So is any mass or power factor that rests on one, or itself changes by over 10%, or whose best doping isn't settled.", "The undoped crystal's own electrons and holes change the coefficient by 10 μV/K or more up to 10¹⁸ per cm³ at 900 K, and the second set's often at heavier doping and lower temperature too. Those values hang on the gap, and on giving electrons and holes the same relaxation time.", "The undoped values hang on the gap, and the coefficient above all on the assumption that electrons and holes have the same relaxation time. At 600 and 900 K the two sets disagree even in its sign, so the bands alone don't settle it. At 600 K they hold only for a perfect crystal, since a real one's defects can outnumber so few carriers. At 300 K so few carriers cross the gap that they aren't given.", "The highest power factor is sought among the dopings of 10¹⁷ to 10²¹ per cm³ that give the coefficient the carriers' own sign, and leave the Fermi level within 0.5 eV of the gap. At 900 K it is still rising at one of those limits.", "The remaining notes are on the crystal's structure and ground state.", "At its size, the gap in r²SCAN is typically 20 to 40% too narrow, by our tests, and can be under half the real one."]}, "run_times": {"this_property": ["r²SCAN+SOC single point with band energies, 5 runs (8 atoms, 243 k-points): from 5 s (bands at 32 k-points) to 27 s (bands at 112 k-points) on 16 vCPUs, summing to 67 s.", "Gaussian-process model of a hybrid's correction to the bands, 3 runs: 1 s each on 4 vCPUs (Intel Xeon), summing to 3 s.", "HSE06+SOC single point with band energies, 2 runs (8 atoms, 50 k-points, light settings): 39 s (bands at 12 k-points) and 1.8 min (bands at 18 k-points) on 16 vCPUs.", "r²SCAN+SOC single point with band energies, 2 runs (8 atoms, 243 k-points, bands at 100 k-points): 86 to 98 s each on 16 vCPUs (Intel Xeon).", "BoltzTraP2, band interpolation and Boltzmann transport, 3 runs (8 atoms, 8 bands): from 22 s (250 irreducible k-points) to 23 s (364 irreducible k-points) on 4 vCPUs (AMD EPYC), summing to 67 s.", "Together these used 1.9 vCPU-hours."]}}